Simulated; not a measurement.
{"fragment": "SiFN(CH3)2", "formula": "SiC2H6NF", "face": "C54-TiSi₂(111)", "about": "Part of a network of reactions for the thermal atomic layer deposition of TiSi2 on itself. The slab was cut from the crystal at rev-vdW-DF2's lattice (a = 4.805, b = 8.267, c = 8.541 Å), and is 6.9 Å thick, with its lowest 42% of atoms held and Si outermost. In rev-vdW-DF2 it had the lowest surface energy of 26 endings of 9 low-index faces that aren't polar, each in its smallest cell, at chemical potentials midway between those of the film's equilibria with its two neighbouring solids. In rev-vdW-DF2's tests of this slab with Cl, CO and an adatom, a finer k-mesh than the energies' moved an energy of adsorption by up to 0.01 eV (1.1%), a wider cell (where the site was the same) by 0.006 eV (0.5%), and more held layers by 0.04 eV (3.5%), where the percentages are of those energies' mean size. The film is taken to be this form of the crystal, though it may grow in another, or be amorphous.", "method": "Plane-wave PAW DFT. rev-vdW-DF2 made the structures and vibrations, from starts that learned potentials proposed, and r²SCAN+rVV10, optB88-vdW and RPBE are single points on those structures. optB88-vdW is close kin to rev-vdW-DF2, so their agreement shows little, and RPBE has no dispersion, so it binds large fragments too weakly. A star marks what is adsorbed. Each fragment is alone in its cell on a clean face, where a film that grows is crowded and rough. Energies are electronic, with no zero-point energy unless they say so. The slab is Ti24Si48, with its lowest 30 atoms held, in a cell of 1.36 nm² by 25 Å, with a dipole correction. Its k-mesh is 2×2 shifted for structures and 3×3 for energies, which are extrapolated from a Gaussian smearing of 0.2 eV. Each energy had a search for lower electronic states. rev-vdW-DF2's also tested for a magnet, and the other methods have spin only where it found one. Free molecules and solids were relaxed in rev-vdW-DF2 too, in cells and meshes of their own, and each method has one cutoff for them and the slab. Atoms count as bonded within 1.22 times the sum of their covalent radii plus 0.1 Å, and hollows of different stacking aren't told apart. Wavenumbers are with the slab held still, so by the reduced mass the stretch of a bond to one of its atoms is too low, by up to about half where that atom is much the lighter.", "search": "The learned potential PET-MAD relaxed 112 starts, which were made by docking it at random sites. It then tried 96 changes to the lowest. Another learned potential relaxed 144 more starts. DFT relaxed 5 of the proposed structures.", "known_errors": ["Against 9 binding energies of H, O and small molecules on Ru, Rh and Ir, derived from measurements, the mean absolute error was 0.33 eV (29% of the mean size) in rev-vdW-DF2, 0.49 (43%) in r²SCAN+rVV10, 0.33 (29%) in optB88-vdW and 0.29 (25%) in RPBE. In rev-vdW-DF2, all of them were too strong. RPBE's error is mostly that of NH₃ and two alkanes, which it binds too weakly or not at all. In rev-vdW-DF2, 7 differences between them of over 0.2 eV (0.61 on average) were 25% off, and 100% had the right sign. So rev-vdW-DF2 missed our pass mark (0.2 eV and 25%, with differences under 50% off and 85% right in sign). Trends between faces are barely tested. No measured case had a halogen, a precursor or a large ligand, or was on Mo or a compound.", "A random 75 early fragments were searched again, about three times as hard and from another seed. In rev-vdW-DF2 that found a state over 0.1 eV lower (3% of a mean formation energy) in 6 of them, by at most 0.8 eV. The larger ones among them had had about 50 to 65 starts on PET-MAD, where later ones have 112."], "first_starts_that_became_something_else_on_PET-MAD": {"SiN(CH3)2* + F*": 1}, "formation_energy_eV": {"reaction": "2 CH4(g) + NH3(g) + SiH4(g) + HF(g) → SiFN(CH3)2* + 5 H2(g)", "rev-vdW-DF2": -0.4, "r²SCAN+rVV10": -0.19, "optB88-vdW": -0.42, "RPBE": 1.06, "range": "1.48 eV, 286% of their mean size (0.23 eV without RPBE)", "signs": "differ, but only by RPBE's"}, "in_rev-vdW-DF2": {"bonded": "N to 1 Si; Si to 2 Si and 1 Ti", "bonds_to_the_slab_Å": {"N5–Si(s)": [2.06], "Si10–Ti(s)": [2.41], "Si10–Si(s)": [2.51, 2.73]}, "own_bonds_Å": {"C1–N5": 1.49, "N5–C6": 1.48, "N5–Si10": 1.85, "Si10–F11": 1.63}, "bader_charge_e": -0.36, "bader_charges_e": {"C1": 0.28, "N5": -1.49, "C6": 0.28, "Si10": 1.27, "F11": -0.86}, "work_function_eV": {"clean": 4.68, "with_it": 4.06}, "d_band_centre_of_the_bonded_atoms_when_clean_eV": 1.13, "largest_move_of_a_slab_atom_Å": 0.25, "wavenumbers_cm-1": "76 81 90 128 172 180 190 212 234 267 300 372 459 551 803 876 1014 1073 1100 1143 1212 1384 1410 1424 1431 1442 1450 2918 2926 2989 3000 3004 3008", "poses_and_their_eV_above_it_on_the_structures_mesh": [["N to 1 Si; Si to 2 Si and 1 Ti", 0.0], ["Si to 1 Si and 1 Ti", 0.01], ["Si to 2 Si and 1 Ti", 0.01], ["N to 1 Si; Si to 2 Si and 1 Ti", 0.16]], "structure_Å": "C1 0.00 0.00 2.95; H2 -0.02 -0.56 3.90; H3 -1.02 0.04 2.53; H4 0.35 1.03 3.13; N5 0.91 -0.67 1.99; C6 2.29 -0.73 2.53; H7 2.95 -1.22 1.80; H8 2.65 0.30 2.70; H9 2.30 -1.29 3.47; Si10 0.16 -2.19 1.25; F11 0.07 -3.16 2.56; Si(s) 0.74 0.23 0.14; Ti(s) -0.61 -1.79 -1.00; Si(s) 1.37 -3.34 -0.63"}, "run_times": ["a search for a fragment's poses with the learned potential PET-MAD (83 atoms): 853 s on 16 vCPUs (AMD EPYC).", "relaxations with a learned potential, and not DFT (83 atoms): 31 s on one shared H100.", "rev-vdW-DF2 relaxation of a slab, 6 runs (72 to 83 atoms): 25 to 273 s each on 16 vCPUs (AMD EPYC).", "rev-vdW-DF2 single point on a slab, with a search for lower electronic states, 3 runs (72 to 83 atoms): 14 to 392 s each on 16 vCPUs (AMD EPYC, Intel Xeon).", "r²SCAN+rVV10 single point on a slab, with a search for lower electronic states, 2 runs (72 to 83 atoms): 85 to 706 s each on 16 vCPUs (AMD EPYC, Intel Xeon).", "optB88-vdW single point on a slab, with a search for lower electronic states, 2 runs (72 to 83 atoms): 27 to 34 s each on 16 vCPUs (AMD EPYC).", "RPBE single point on a slab, with a search for lower electronic states, 2 runs (72 to 83 atoms): 19 to 108 s each on 16 vCPUs (AMD EPYC, Intel Xeon).", "rev-vdW-DF2 force constants of an adsorbate by finite differences in the DFT code, 2 runs (83 atoms): 333 to 843 s each on 16 vCPUs (AMD EPYC, Intel Xeon)."]}